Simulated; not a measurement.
{"formula": "MnV3(PO4)4", "space_group": "Pm", "property": "relaxed structure and formation energy", "method": {"name": "r²SCAN", "program": "dft", "known_error": "On oxides and halides in our tests, it missed measured formation enthalpies by 0.07 eV per atom and volumes by 1% on average. Its competing phases and elements may have used any of our builds. Put on one zero, their energies agreed within 0.13 meV per atom in nine of ten, but about one magnetic run in fifty ended in another state."}, "notes": ["A learned potential took the relaxation's first steps, and DFT finished it. No distortion of lower symmetry was looked for, except any that an order of spins or orbitals brings, so the crystal may be unstable against one.", "The hull is built from a list of measured and predicted phases of these elements, in the same method. Most of those were relaxed by a learned potential and then loosely by DFT, which in a few left the potential's cell as it was.", "In our tests the cohesive energies of 22 transition metals missed by 0.4 eV per atom on average, and a compound carries its elements' errors in proportion.", "The states at the Fermi level are averaged over about 0.1 eV.", "A label such as V1 counts that element's sites, in the structure's order.", "Without a U, r²SCAN can turn an insulating oxide or halide with moments into a metal.", "r²SCAN can give a metal moments that are too large, or that the real one lacks, and can choose the wrong order."], "caution": "Some of these results are doubtful; see the notes after them.", "structure": {"cell": {"a": 4.821, "b": 5.794, "c": 9.888, "beta": 90.9}, "sites": [["Mn", "1a", 0.0249, 0, -0.0012], ["V", "1a", 0.4399, 0, 0.5079], ["V", "1b", 0.5213, 0.5, 0.0548], ["V", "1b", 0.9412, 0.5, 0.5446], ["P", "1a", 0.5484, 0, 0.1844], ["P", "1a", 0.8752, 0, 0.6808], ["P", "1b", 0.0803, 0.5, 0.8729], ["P", "1b", 0.3662, 0.5, 0.3705], ["O", "1a", 0.1826, 0, 0.6529], ["O", "1a", 0.2374, 0, 0.1648], ["O", "1a", 0.619, 0, 0.3344], ["O", "1a", 0.816, 0, 0.8295], ["O", "1b", 0.1203, 0.5, 0.7209], ["O", "1b", 0.2984, 0.5, 0.2211], ["O", "1b", 0.6758, 0.5, 0.3982], ["O", "1b", 0.774, 0.5, 0.9022], ["O", "2c", 0.24, 0.2983, 0.945], ["O", "2c", 0.2208, 0.2948, 0.446], ["O", "2c", 0.689, 0.2095, 0.1111], ["O", "2c", 0.7248, 0.2053, 0.6054]], "relaxed_in": "r²SCAN", "before_relaxation": {"source": "a calculated one from the Materials Project", "space_group": "Pm", "cell": {"a": 4.92, "b": 5.919, "c": 10.1, "beta": 90.69}, "sites": [["Mn", "1a", 0, 0, 0], ["V", "1a", 0.4445, 0, 0.5051], ["V", "1b", 0.5069, 0.5, 0.056], ["V", "1b", 0.9442, 0.5, 0.5446], ["P", "1a", 0.5256, 0, 0.1846], ["P", "1a", 0.8803, 0, 0.6753], ["P", "1b", 0.0694, 0.5, 0.8764], ["P", "1b", 0.3752, 0.5, 0.3718], ["O", "1a", 0.1847, 0, 0.649], ["O", "1a", 0.2216, 0, 0.1711], ["O", "1a", 0.6179, 0, 0.3289], ["O", "1a", 0.816, 0, 0.8199], ["O", "1b", 0.1057, 0.5, 0.7267], ["O", "1b", 0.3002, 0.5, 0.2231], ["O", "1b", 0.6816, 0.5, 0.3939], ["O", "1b", 0.7638, 0.5, 0.908], ["O", "2c", 0.2291, 0.3028, 0.9482], ["O", "2c", 0.2312, 0.2982, 0.446], ["O", "2c", 0.6637, 0.2089, 0.1091], ["O", "2c", 0.7333, 0.2032, 0.5993]]}}, "values": {"formation_energy_eV_per_atom": -2.452, "energy_above_hull_meV_per_atom": 36, "cohesive_energy_eV_per_atom": 5.63, "band_gap_eV": 0.0, "states_at_fermi_level_per_eV_per_atom": 0.21, "unenhanced_sommerfeld_coefficient_mJ_per_K2_per_mol_of_atoms": 0.5, "density_g_per_cm3": 3.53, "volume_Å3_per_atom": 11.51, "magnetic_order": "ferromagnetic", "kind_of_order_is_decided_in_this_method": false, "net_moment_μB_per_formula_unit": 10.0, "dimensions_of_bonding": 3, "is_polar": true, "nearest_neighbours_Å": {"P–O": 1.5, "V–O": 1.91, "Mn–O": 1.92}, "neighbours": {"Mn": "6 O at 1.92 to 2.32 Å [MnO₆ octahedron, uneven bonds, angles 63 to 112°]", "V1 and V2": "6 O at 1.91 to 2.09 Å [VO₆ octahedron, angles 68 to 120°]", "V3": "6 O at 1.92 to 2.09 Å [VO₆ octahedron, angles 71 to 109°]", "P1, P2, P3 and P4": "4 O at 1.50 to 1.57 Å", "O1, O3, O5, O6, O7 and O8": "1 P at 1.51 to 1.52 Å and 1 V at 1.91 to 1.98 Å (P–O–V 135 to 146°)", "O2 and O4": "1 P at 1.50 to 1.51 Å and 1 Mn at 1.92 to 1.94 Å (P–O–Mn 129 to 138°)", "O9 and O11": "1 P at 1.57 Å, 1 V at 1.94 to 2.08 Å and 1 Mn at 2.09 to 2.32 Å", "O10 and O12": "1 P at 1.57 Å and 2 V at 2.05 to 2.09 Å"}, "shortest_distances_of_other_pairs_Å": {"V–V": 3.79, "Mn–V": 3.79}, "lowest_mixture_of_other_formulas": [{"formula": "MnV2(PO4)3", "space_group": "R-3c", "share_of_atoms": 0.75, "formation_energy_eV_per_atom": -2.468, "structure_is_from": "the Materials Project"}, {"formula": "VPO4", "space_group": "Cmcm", "share_of_atoms": 0.25, "formation_energy_eV_per_atom": -2.548, "structure_is_from": "the Materials Project"}], "energy_above_that_mixture_meV_per_atom": 36}, "notes_on_the_results": {"notes": ["Through its 6 O, Mn shares an edge with 1 P, and corners with 4 V and 4 P. Through their 6 O, V1 and V3 each share an edge with 1 P, and corners with 4 V (V–O–V 132°) and 4 P. Through its 6 O, V2 shares an edge with 1 P, and corners with 4 Mn and 4 P. Through its 4 O, each P shares edges with 0 to 1 Mn and 0 to 1 V, and corners with 0 to 2 Mn and 2 to 4 V.", "The formation energy is relative to antiferromagnetic δ-Mn (lower in r²SCAN than its usual form), bcc V, black P (measured enthalpies usually start from red P or else from white P, which lies higher) and O₂ molecules.", "No other structure of this formula was found to lie lower.", "The magnetic order is undecided, since the lowest states are too close to rank with confidence.", "Its Fermi level lies about 0.2 eV below a gap of about 0.3 eV, with 1 hole between them for every 24 atoms."]}, "run_times": {"relaxation_and_ground_state": ["The learned potential PET-OMat, first guess at the structure, which DFT may not use (24 atoms): 9 s on 4 vCPUs (AMD EPYC).", "r²SCAN single point (24 atoms, 36 k-points, spin-polarised): 75 s on 4 vCPUs (Intel Xeon).", "r²SCAN single point, 43 runs (spin-polarised): from 24 s (24 atoms, 80 k-points, light settings) to 2.9 min (24 atoms, 320 k-points) on 16 vCPUs (Intel Xeon), summing to 37 min.", "r²SCAN relaxation, 3 runs (24 atoms, spin-polarised): from 33 s (72 k-points, 8 steps) to 2.7 min (144 k-points, 7 steps) on 16 vCPUs, summing to 4.7 min.", "r²SCAN single point with band energies, 2 runs (24 atoms, 320 k-points, spin-polarised): 2.4 min (bands at 241 k-points) and 2.6 min (bands at 33 k-points) on 16 vCPUs (Intel Xeon).", "Together these used 13 vCPU-hours."]}}